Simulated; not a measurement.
{"formula": "CaMg(CO3)2", "space_group": "R-3", "property": "point defect", "of": {"defect": "Li on Ca's site"}, "method": {"name": "HSE06 supercell at one k-point, with the atoms held where r²SCAN left them after a search in PBEsol, and corrected for its size", "program": "VASP 6.6.1, with our DFT code for the band gap and the permittivities, and pydefect 0.10.1 for the correction", "known_error": "Only two deep acceptors' levels were checked, which were 0.06 and 0.13 eV deeper than measured; it binds localised holes less deeply than our study in r²SCAN, by up to 2 eV in the widest gaps."}, "notes": ["Charges from +1 to −1 were calculated, in a supercell of 80 atoms whose images lie 9.6 Å apart. There, at one mean-value k-point, away from Γ, VASP relaxed six defect structures with PBEsol, and then, with r²SCAN, the best at each charge that the defect held. A relaxation stops, often at its first step in the second functional, once it is predicted to gain under 4 meV more in the first or 8 meV in the second, and that gain is counted. One that runs out of steps may have up to 50 meV left. The size correction (after Kumagai and Oba) uses a static permittivity of 6.4 to 8.0 by axis.", "Only the nearest neighbours are listed, so longer bonds may be left out.", "The remaining notes are on the crystal's structure and ground state.", "The gap in r²SCAN is typically 20 to 30% too narrow, by our tests."], "caution": "Some of these results are doubtful; see the notes after them.", "structure": {"cell": {"a": 4.81, "c": 15.937}, "sites": [["Ca", "3a", 0, 0, 0], ["Mg", "3b", 0, 0, 0.5], ["C", "6c", 0, 0, 0.2427], ["O", "18f", 0.0342, 0.2826, 0.2437]], "relaxed_in": "r²SCAN", "starting_structure": "a measured one from the Crystallography Open Database"}, "values": {"host_band_gap_eV": 7.21, "stable_charges": [0, -1], "further_charges_may_be_stable": true, "transition_levels": [{"charges": "0/-1", "above_valence_band_eV": 0.91, "below_conduction_band_eV": 6.3}]}, "ground_state": {"method": "r²SCAN", "program": "our DFT code", "energy_above_hull_meV_per_atom": 0, "magnetic_order": "none"}, "notes_on_the_results": {"notes": ["VASP then ran HSE06 on two of the defect's structures and on the perfect cell, with the atoms held. Those are the states that were stable in r²SCAN or might become so, and the hybrid hasn't tested any other charge. The valence-band top is the perfect cell's highest level, moved by r²SCAN's step from its k-point to the true top, and the gap of 7.2 eV is HSE06's by our DFT code.", "As the Fermi level rises through the gap, the defect's charge goes from 0 to −1. (0/−1) lies 0.91 eV above the valence-band top and 6.30 eV below the conduction-band bottom. No positive state was found to be stable in the gap (but no starting structure put a second hole into the first one's distortion).", "Counting from the valence-band top, the study from r²SCAN's energies, in the same gap, has (0/−1) at 2.04 eV. That study's energy at a charge of 0 isn't plain r²SCAN's, whose self-interaction tends to spread a carrier. The trapped hole's energy is taken from its orbital, as calculated in the same structure without that carrier.", "At a charge of −1, it has 6 O at 2.28 to 2.40 Å, where Ca had 6 O at 2.38 Å. At a charge of 0, with one unpaired electron and 82% of the atoms' spin on two O, it has 3 O at 1.99 to 2.05 Å, where Ca had 6 O at 2.38 Å (of which 3 O are now 2.77 to 2.90 Å away), and lies 0.6 Å off the site.", "With self-interaction taken out, the study in r²SCAN traps a hole 2.04 eV from the valence-band top, at a charge of 0. Methods can differ by half an eV or more on such a carrier, even on one structure.", "HSE06 often makes so wide a gap too narrow, by a few tenths of an eV or, in the widest, by over 2 eV, so levels may lie further from one edge or both than is given, and one just inside the true gap may be missed."]}, "run_times": {"this_property": ["Our DFT code, r²SCAN single point (10 atoms, 98 k-points): 5 s on 4 vCPUs (AMD EPYC).", "Our DFT code, HSE06 single point with band energies (10 atoms, 4×4×4 k-mesh, bands at 3 k-points): 19 s on 16 vCPUs (AMD EPYC).", "Our DFT code, r²SCAN single point with band energies (10 atoms, 196 k-points, bands at 4 k-points): 6 s on 4 vCPUs (AMD EPYC).", "Our DFT code, r²SCAN DFPT Γ-point phonons, permittivity and Born charges with their ground state (10 atoms, 98 k-points, further k-points of its own for the field's response): 12 s on 16 vCPUs (AMD EPYC).", "pydefect, finite-size charge corrections, 12 runs: 2 to 4 s each on 4 vCPUs, summing to 32 s.", "Its runs, timed or not, include those on the perfect crystal, and the semilocal search for the defect's structures."]}}